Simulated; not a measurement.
{"formula": "BP", "space_group": "P6_3mc", "property": "orbital make-up of the electronic states", "method": {"name": "r²SCAN, with Löwdin's projections of the states", "program": "our DFT code", "known_error": "In our tests on 61 crystals, our DFT code and VASP agreed within 0.05 eV on a centre and 1 point on a share nine times in ten, but another choice of orbitals often changes a share by 10 to 60% of itself, and typically moves a centre by 0.1 eV, or by 0.3 for an early metal's d and 0.7 for a metal's p."}, "notes": ["Our DFT code projects the states on free atoms' orbitals, made orthogonal by Löwdin's method, and our own script averages over energy, so counts and shares are approximate.", "A shell's centre is the mean energy of the middle 80% of its filled states, over all its element's atoms, and its marks are the means around their 10% and 90% points. Its count includes its share of the bonds, so a formally empty shell has one too.", "Energies are from the valence-band top, and states are counted down to −17 eV. A shell may have gaps between its marks, so its centre is a mean and needn't be a level. Weight in a distant band can pull a mark far out, and the centre too.", "The shares of the highest filled and the lowest empty state are means over any states that are degenerate with them. Those within 0.3 eV can differ, since a flatter band nearby can outweigh that state.", "The rest of the states lies in shells that aren't named, such as most elements' outer s, or in no orbital, as between the atoms.", "The remaining notes are on the crystal's structure and ground state.", "A real form can lie above another if it is made at high pressure or temperature. DFT can also misrank two forms, as r²SCAN puts rutile above anatase, and hcp Co above bcc.", "The gap in r²SCAN is typically 20 to 30% too narrow, by our tests."], "structure": {"cell": {"a": 3.191, "c": 5.295}, "sites": [["B", "2b", "1/3", "2/3", 0], ["P", "2b", "1/3", "2/3", 0.3742]], "relaxed_in": "r²SCAN", "starting_structure": "a calculated one from the Materials Project"}, "values": {"filled_shells": {"B 2p": {"electrons_per_atom": 2.7, "centre_eV": -5.55, "lower_mark_eV": null, "upper_mark_eV": -2.2}, "P 3p": {"electrons_per_atom": 3.1, "centre_eV": -5.34, "lower_mark_eV": -10.0, "upper_mark_eV": -2.4}}, "shares_within_0.3_eV_of_the_valence_band_top_percent": {"B 2p": 55, "P 3p": 42, "the rest": 3}, "shares_within_0.3_eV_of_the_conduction_band_bottom_percent": {"B 2p": 34, "P 3p": 30, "the rest": 36}, "shares_of_the_highest_filled_state_percent": {"B 2p": 57, "P 3p": 41, "the rest": 3}, "shares_of_the_lowest_empty_state_percent": {"B 2p": 41, "P 3p": 36, "the rest": 22}}, "ground_state": {"method": "r²SCAN", "program": "our DFT code", "energy_above_hull_meV_per_atom": 14, "magnetic_order": "none"}, "notes_on_the_results": {"notes": ["Part of B 2p lies far down, among the s bands, which pull its lower mark down to −12.7 eV, so that isn't given as a value.", "The remaining notes are on the crystal's structure and ground state.", "The crystal lies 14 meV per atom above another structure of this formula, a measured one (COD 1541726) in space group F-43m."]}, "run_times": {"this_property": ["Our DFT code, r²SCAN single point with density of states (4 atoms, 405 k-points, 4,400-point k-mesh for the density of states): 7 s on 4 vCPUs (AMD EPYC)."]}}